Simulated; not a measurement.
{"molecule": "CoBr", "what": "How cobalt monobromide ionises, takes up an electron and breaks into ions, in the gas", "formula": "BrCo", "about": "Each species is calculated as one molecule in vacuum, in its lowest form found. Molecules are chosen to fill series, and some have never been made.", "series": ["The ions of MBr, in the gas", "The ions of CoX, in the gas", "The ions of CoClₙBr, in the gas", "The ions of CoBrₙ, in the gas", "The ions of CoBr(CO)ₙ, in the gas", "Ions by the loss of Br from MBr, in the gas", "Ions by the loss of X from CoX, in the gas", "Ions by the loss of Br from CoClₙBr, in the gas", "Ions by the loss of Br from CoBrₙ, in the gas", "Ions by the loss of Br from CoBr(CO)ₙ, in the gas"], "method": {"program": "PySCF 2.15.1, with density fitting. Our own code converges most of its orbitals, by direct minimisation, moves the atoms, and does some of its sums in a faster order.", "structures": "Relaxed in ωB97X-D3(BJ) and def2-TZVP (def2-SVP on C and H past 12 atoms), with core potentials beyond Kr, and with diffuse s and p functions for an anion. Differences of its forces gave the harmonic vibrations. Hirshfeld's charges and spins rest on spherical, spin-restricted Hartree–Fock atoms in their ground configurations, with fractional fillings.", "search": "A neutral's shapes, conformers and spins were searched with the learned potential OrbMol-v2, and then with DFT. Each ion was relaxed in its likely spins, first in def2-SVP, from the neutral's structure, from forms that the potential proposed and, with up to 8 atoms, from stretched and bent ones. It's the lowest form that any start reached, even if its bonds changed. Other isomers weren't searched for, and may lie lower.", "energies": "Differences of single points on those structures, with all electrons and scalar relativity (X2C), in x2c-TZVPPall with diffuse s, p and d functions (on H, x2c-TZVPall with a diffuse s). Each electronic state is the lowest found in ωB97X-D3(BJ), and the other methods start from it. Open shells are unrestricted, and so is a singlet where that was found to lower it. The main method is ωB97M-V, whose VV10 term is added after convergence, and B2GP-PLYP is a double hybrid. Each species has the spin that is lowest in ωB97M-V, unless all three other functionals put another lower. PBE0, and r²SCAN more so, tend to spread a hole or an extra electron too widely, which makes such ions too stable. An anion counts only if it holds its electron, in ωB97M-V and at its own structure, since the energy of one that doesn't depends on the basis.", "CCSD(T)": "On BHandHLYP's determinant of the same state, in x2c-QZVPPall with diffuse s to f functions (on H, x2c-TZVPPall with diffuse s and p). The empty orbitals are cut to the natural ones with fillings over about 10⁻⁴, and MP2 adds the rest. The valence is correlated, with the outer core of groups 1 to 12 and the filled d shell of groups 13 and 14. It isn't extrapolated to a complete basis.", "shared_terms": "Every method's value includes the same spin–orbit shift, from two-component X2C with Boettger's screening, in a split-valence basis, with 30% exact and 70% non-collinear Slater exchange, whose spin part is scaled where a transition metal's spin would otherwise change. In tests that scaling itself lowered a state by up to 0.14 eV (2% of an ionisation energy), and which states had it isn't recorded. The shift can also miss much of a degenerate level's lowering, which matters most in small radicals of heavy metals. Adiabatic values and thresholds are for 0 K, with the same unscaled zero-point energies. Vertical ones have none. An affinity is positive where the anion lies below the neutral.", "neutrals_whose_search_was_refined_in_PBE0-D3(BJ)_in_dft": ["CoBr"]}, "checks_against_measurements": ["On 24 measured vertical ionisation energies of transition metals' compounds (d⁰ and d¹⁰ halides and oxides, metallocenes and two carbonyls), ωB97M-V is off by a mean of 0.22 eV (2.3%), which passes the limit of 5% that was set beforehand, as do its trends. It had no case like this one, so this counts as unchecked.", "On 23 measured adiabatic ionisation energies of transition metals' compounds (small oxides, carbonyls, Cp compounds and three monofluorides), ωB97M-V is off by a mean of 0.22 eV (2.9%), which passes the limit of 5% that was set beforehand, as do its trends. It had no case like this one, so this counts as unchecked.", "On 36 measured adiabatic electron affinities of transition metals' compounds (mostly oxides and carbonyls, with only two halides), ωB97M-V is off by a mean of 0.20 eV (9.8%), which passes the limit of 12% that was set beforehand, as do its trends. It had no case like this one, so this counts as unchecked.", "On 14 measured vertical detachment energies (two thirds of them of metal halides' closed-shell anions), ωB97M-V is off by a mean of 0.13 eV (2.7%), but that is too few to judge. It gave no value for 1 more. Its mean signed error is -2.0%, and its largest is 0.22 eV. Its differences between related molecules are 17% off, and 5 of the 5 that are clearly not zero have the right sign. The other methods' mean errors are PBE0-D3(BJ) 11.1% on 14, r²SCAN-D4 15.0% on 14, B2GP-PLYP-D3(BJ) 5.4% on 14, CCSD(T) 1.2% on 14.", "On 16 measured thresholds of dissociative ionisation (of halomethanes, three hydrides and three carbonyls), ωB97M-V is off by a mean of 0.25 eV (2.1%), which passes the limit of 3% that was set beforehand, as do its trends. It had no case like this one, so this counts as unchecked.", "Vertical affinities and the other thresholds have no check of their own."], "check_of_the_search": "120 of these molecules, of up to 25 atoms, were drawn at random and calculated again from other starts, with twice the search. Of 63 main-group ones, 59 kept their ionisation energies and adiabatic affinity within 0.05 eV (about 0.5% of an ionisation energy), and in 1 a value changed by over 0.2 eV or only one search found the ion. Of 57 with a transition metal, 54 kept their ionisation energies and adiabatic affinity within 0.05 eV (about 0.5% of an ionisation energy), and in none a value changed by over 0.2 eV or only one search found the ion.", "check_in_a_second_code": "Psi4 1.11 repeated ωB97M-V's single points for 56 small molecules drawn at random, from its own first guess and with no search for the electronic state. Of 99 adiabatic ionisation energies and affinities, 88 agree within 0.02 eV (about 0.2% of an ionisation energy, or 1% of an affinity), and 9 differ by over 0.1 eV. In 8 of those Psi4's total energies are the higher, as they would be if it stopped in a higher state. The median difference is 0.3 meV. ", "doubts": ["Some of these results are doubtful; see the notes after them."], "ionisation": {"vertical_ionisation_energy": {"eV": {"ωB97M-V": 8.67, "PBE0-D3(BJ)": 8.48, "r²SCAN-D4": 8.56, "B2GP-PLYP-D3(BJ)": 8.11, "CCSD(T)": 8.56}, "agreement": "They agree on its sign, and span 0.56 eV (6% of ωB97M-V's).", "of_which_eV": {"spin–orbit": 0.09}}, "adiabatic_ionisation_energy": {"eV": {"ωB97M-V": 8.64, "PBE0-D3(BJ)": 8.46, "r²SCAN-D4": 8.48, "B2GP-PLYP-D3(BJ)": 8.09, "CCSD(T)": 8.53}, "agreement": "They agree on its sign, and span 0.55 eV (6% of ωB97M-V's).", "of_which_eV": {"zero-point": 0.0, "spin–orbit": 0.09}}, "the_ion's_relaxation_from_the_neutral's_structure_in_ωB97M-V_eV": -0.03, "the_orbital_that_is_emptied_in_ωB97M-V": {"percent_on": {"Co 3d": 75, "Co 4s": 22}, "rms_radius_Å": 1.1, "without_that_electron_it_is_a": "quartet"}}, "attachment": {"vertical_electron_affinity": {"eV": {"ωB97M-V": 1.28, "PBE0-D3(BJ)": 1.41, "r²SCAN-D4": 1.55, "B2GP-PLYP-D3(BJ)": 1.61, "CCSD(T)": 1.44}, "agreement": "They agree on its sign, and span 0.33 eV (26% of ωB97M-V's).", "of_which_eV": {"spin–orbit": -0.09}}, "adiabatic_electron_affinity": {"eV": {"ωB97M-V": 1.37, "PBE0-D3(BJ)": 1.48, "r²SCAN-D4": 1.6, "B2GP-PLYP-D3(BJ)": 1.77, "CCSD(T)": 1.51}, "agreement": "They agree on its sign, and span 0.40 eV (29% of ωB97M-V's).", "of_which_eV": {"zero-point": 0.01, "spin–orbit": -0.09}}, "anion's_vertical_detachment_energy": {"eV": {"ωB97M-V": 1.52, "PBE0-D3(BJ)": 1.62, "r²SCAN-D4": 1.78, "B2GP-PLYP-D3(BJ)": 1.88, "CCSD(T)": 1.68}, "agreement": "They agree on its sign, and span 0.36 eV (24% of ωB97M-V's).", "of_which_eV": {"spin–orbit": -0.09}}, "the_ion's_relaxation_from_the_neutral's_structure_in_ωB97M-V_eV": -0.09, "the_extra_electron's_orbital_in_the_relaxed_anion_in_ωB97M-V": {"percent_on": {"Co 4s": 70, "Br 4p": 12, "beyond the free atoms' filled and partly filled shells": 14}, "rms_radius_Å": 2.2, "without_that_electron_it_is_a": "triplet"}}, "breaking": {"a_threshold_is": "The least energy that an electron has to bring, for two parts at rest in their lowest forms. An ion can appear later than that, since no barrier or rate of breaking is calculated, and attachment happens only at the molecule's resonances, which aren't calculated either. A negative threshold means that the step gives out energy. To break a bond into neutrals or an ion pair, an electron usually has to excite the molecule first, which can take several eV more than the energy given. Only the breaks that are listed were calculated, and another, such as one within a ligand or the loss of H2 or HX, may need less.", "breaks": [{"parts": [{"species": "Co", "name": "cobalt atom", "spins": {"Co": "quartet", "Co⁺": "triplet", "Co⁻": "triplet"}, "in_ωB97M-V_eV": {"adiabatic ionisation energy": 7.25, "adiabatic electron affinity": 1.0}}, {"species": "Br", "name": "bromine atom", "spins": {"Br": "doublet", "Br⁺": "triplet", "Br⁻": "singlet"}, "in_ωB97M-V_eV": {"adiabatic ionisation energy": 11.71, "adiabatic electron affinity": 3.23}}], "thresholds": [{"bond dissociation energy at 0 K": "CoBr → Co + Br", "eV": {"ωB97M-V": 3.57, "PBE0-D3(BJ)": 3.39, "r²SCAN-D4": 3.46, "B2GP-PLYP-D3(BJ)": 2.68, "CCSD(T)": 3.5}, "agreement": "They agree on its sign, and span 0.89 eV (25% of ωB97M-V's).", "of_which_eV": {"zero-point": -0.02, "spin–orbit": -0.06}}, {"dissociative ionisation": "e⁻ + CoBr → Co⁺ + Br + 2 e⁻", "eV": {"ωB97M-V": 10.82, "PBE0-D3(BJ)": 11.01, "r²SCAN-D4": 11.44, "B2GP-PLYP-D3(BJ)": 10.1, "CCSD(T)": 10.9}, "agreement": "They agree on its sign, and span 1.34 eV (12% of ωB97M-V's).", "of_which_eV": {"zero-point": -0.02, "spin–orbit": -0.11}, "dissociation_energy_of_CoBr⁺_into_these_in_ωB97M-V_eV": 2.18}, {"dissociative ionisation": "e⁻ + CoBr → Co + Br⁺ + 2 e⁻", "eV": {"ωB97M-V": 15.28, "PBE0-D3(BJ)": 15.14, "r²SCAN-D4": 15.28, "B2GP-PLYP-D3(BJ)": 14.35, "CCSD(T)": 15.18}, "agreement": "They agree on its sign, and span 0.93 eV (6% of ωB97M-V's).", "of_which_eV": {"zero-point": -0.02, "spin–orbit": -0.11}, "dissociation_energy_of_CoBr⁺_into_these_in_ωB97M-V_eV": 6.64}, {"dissociative attachment": "e⁻ + CoBr → Co⁻ + Br", "eV": {"ωB97M-V": 2.57, "PBE0-D3(BJ)": 2.52, "r²SCAN-D4": 2.55, "B2GP-PLYP-D3(BJ)": 1.81, "CCSD(T)": 2.44}, "agreement": "They agree on its sign, and span 0.76 eV (30% of ωB97M-V's).", "of_which_eV": {"zero-point": -0.02, "spin–orbit": -0.06}, "dissociation_energy_of_CoBr⁻_into_these_in_ωB97M-V_eV": 3.94}, {"dissociative attachment": "e⁻ + CoBr → Co + Br⁻", "eV": {"ωB97M-V": 0.34, "PBE0-D3(BJ)": 0.13, "r²SCAN-D4": 0.14, "B2GP-PLYP-D3(BJ)": -0.56, "CCSD(T)": 0.24}, "agreement": "They disagree on its sign, and span 0.90 eV (265% of ωB97M-V's).", "of_which_eV": {"zero-point": -0.02, "spin–orbit": 0.09}, "dissociation_energy_of_CoBr⁻_into_these_in_ωB97M-V_eV": 1.71}, {"ion pair": "e⁻ + CoBr → Co⁺ + Br⁻ + e⁻", "eV": {"ωB97M-V": 7.59, "PBE0-D3(BJ)": 7.75, "r²SCAN-D4": 8.12, "B2GP-PLYP-D3(BJ)": 6.86, "CCSD(T)": 7.64}, "agreement": "They agree on its sign, and span 1.26 eV (17% of ωB97M-V's).", "of_which_eV": {"zero-point": -0.02, "spin–orbit": 0.04}}]}], "notes": ["In ωB97M-V the lowest dissociative ionisation here is e⁻ + CoBr → Co⁺ + Br + 2 e⁻, at 10.82 eV. It's the lowest in the other methods too.", "In ωB97M-V the lowest dissociative attachment here is e⁻ + CoBr → Co + Br⁻, at 0.34 eV. It's the lowest in the other methods too."]}, "structures": [{"species": "CoBr", "spin": "triplet", "⟨S²⟩_in_ωB97M-V": 2.07, "spins_relaxed": ["singlet", "triplet"], "in_ωB97X-D3(BJ)": {"parts": [{"part": "Co", "count": 1, "Hirshfeld_charge_e": 0.29, "Hirshfeld_spin": 1.95}, {"part": "Br", "count": 1, "distances_Å": {"Co–Br": 2.237}, "Hirshfeld_charge_e": -0.29, "Hirshfeld_spin": 0.05}], "zero_point_energy_eV": 0.019, "harmonic_wavenumbers_cm⁻¹": "306", "atoms_Å": "Co 0.000 0.000 0.000; Br -1.219 -1.846 -0.335"}}, {"species": "CoBr⁺", "spin": "quartet", "⟨S²⟩_in_ωB97M-V": 3.76, "spins_relaxed": ["doublet", "quartet", "sextet"], "starts_relaxed": {"by DFT": 6}, "in_ωB97X-D3(BJ)": {"parts": [{"part": "Co", "count": 1, "Hirshfeld_charge_e": 0.91, "Hirshfeld_spin": 2.65}, {"part": "Br", "count": 1, "distances_Å": {"Co–Br": 2.18}, "Hirshfeld_charge_e": 0.09, "Hirshfeld_spin": 0.35}], "zero_point_energy_eV": 0.023, "harmonic_wavenumbers_cm⁻¹": "372", "atoms_Å": "Co 0.000 0.000 0.000; Br -1.201 -1.781 -0.370"}}, {"species": "CoBr⁻", "spin": "quartet", "⟨S²⟩_in_ωB97M-V": 3.77, "spins_relaxed": ["doublet", "quartet"], "electronic_energies_of_other_low_spins_over_this_one_eV": {"doublet": {"ωB97M-V": 0.36, "PBE0-D3(BJ)": 0.39, "r²SCAN-D4": 0.41, "B2GP-PLYP-D3(BJ)": -0.02, "note": "This is a mixture of spins (⟨S²⟩ is 1.76 in ωB97M-V), so the pure doublet's gap may differ much."}}, "starts_relaxed": {"by DFT": 8}, "in_ωB97X-D3(BJ)": {"parts": [{"part": "Co", "count": 1, "Hirshfeld_charge_e": -0.49, "Hirshfeld_spin": 2.9}, {"part": "Br", "count": 1, "distances_Å": {"Co–Br": 2.393}, "Hirshfeld_charge_e": -0.51, "Hirshfeld_spin": 0.1}], "zero_point_energy_eV": 0.013, "harmonic_wavenumbers_cm⁻¹": "205", "atoms_Å": "Co 0.000 0.000 0.000; Br -1.258 -2.010 -0.321"}}], "notes_on_the_results": {"doubts": ["The double hybrid lies 0.79 eV outside the other functionals' range for e⁻ + CoBr → Co + Br⁺ + 2 e⁻ (and over 0.6 eV for 5 more thresholds). Either side may be wrong, as where one determinant describes a species badly.", "The spin–orbit shift, which is only rough for a transition metal's ions, is 0.11 eV for e⁻ + CoBr → Co⁺ + Br + 2 e⁻ (and over 0.1 eV for 1 more threshold).", "In the reference determinant of B2GP-PLYP-D3(BJ), CoBr is a mixture of spins (⟨S²⟩ is 2.90, against 2.00 for a pure triplet), which makes B2GP-PLYP-D3(BJ) less sure.", "In B2GP-PLYP-D3(BJ), CoBr slid away from the electronic state that it started in.", "In r²SCAN-D4, CoBr⁺ slid away from the electronic state that it started in.", "The methods disagree on the spin of CoBr⁻: the doublet is lower in B2GP-PLYP-D3(BJ), by up to 0.02 eV. The relaxed CoBr⁻ is taken as the quartet in every method.", "The lowest state of CoBr⁺ at the neutral's structure differs from the neutral's by more than one electron's orbital, so a spectrum's first strong band may be another's.", "In the reference determinant of B2GP-PLYP-D3(BJ), CoBr at the anion's structure is a mixture of spins (⟨S²⟩ is 2.94, against 2.00 for a pure triplet), which makes B2GP-PLYP-D3(BJ) less sure.", "In B2GP-PLYP-D3(BJ), CoBr at the anion's structure slid away from the electronic state that it started in."]}, "run_times": ["ωB97X-D3(BJ) relaxations of a neutral species, with its vibrations, and its single points in four functionals and with spin–orbit coupling, and its ions at that structure, its Hartree–Fock orbitals and its dipole in small fields, in PySCF, 3 runs (1 to 2 atoms): 18 to 499 s each on 4 vCPUs (AMD EPYC).", "CCSD(T) in a quadruple-zeta basis, in PySCF, 3 runs (2 atoms): 71 to 234 s each on 8 vCPUs (AMD EPYC, Intel Xeon).", "ωB97X-D3(BJ) relaxations of a cation, with its vibrations, and its single points in four functionals and with spin–orbit coupling, in PySCF, 3 runs (1 to 2 atoms): 17 to 215 s each on 4 vCPUs (AMD EPYC, Intel Xeon).", "ωB97X-D3(BJ) relaxations of an anion, with its vibrations, and its single points in four functionals and with spin–orbit coupling, in PySCF, 3 runs (1 to 2 atoms): 22 to 403 s each on 4 vCPUs (AMD EPYC).", "CCSD(T) in a quadruple-zeta basis, in PySCF, 6 runs (1 atoms): 13 to 25 s each on 4 vCPUs (AMD EPYC)."]}